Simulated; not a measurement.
{"formula": "Ag2In2Se3S", "space_group": "C2", "property": "surface energy and band edges", "of": {"face": "(2 0 -1)", "terminations": ["Ag, with S at 0.44 Å beneath it as cut", "Se, with In at 0.67 Å, Se at 1.30 Å and In at 1.93 Å beneath it as cut"]}, "method": {"name": "r²SCAN+rVV10 on a slab, with HSE06 for the band edges that are marked so", "program": "dft", "known_error": "In our tests on ten faces, ionisation energies were on average 0.4 eV off in HSE06 and 0.8 in r²SCAN, and up to 1.1 and 1.7 too low (MgO), and seven faces' affinities 0.3 and 0.4 eV off on average, and up to 0.9 and 1.2; the surface energy is untested."}, "notes": ["The cut breaks 7.5 Ag–Se (2.61 to 2.75 Å) and 2.5 In–S (2.50 Å) bonds per nm², for the two new faces together.", "The slab's two sides differ, so its energy and stress are their means, and any pair of numbers is in the order of the terminations.", "The slab is bare and stoichiometric. A learned potential (PET-OMat) chose its cut and starting positions, from which r²SCAN+rVV10 relaxed it, with its middle held. A reconstruction may have been missed.", "The remaining notes are on the crystal's structure and ground state.", "r²SCAN+rVV10 puts Cu's and Ag's filled d levels too high, so such a compound's gap is typically 0.6 to 1.1 eV too narrow, and can close."], "values": {"mean_surface_energy_J_per_m2": 0.49, "ionisation_energy_eV": [5.74, 5.78], "electron_affinity_eV": [5.15, 5.18], "ionisation_energy_hse06_eV": [6.08, 6.13], "electron_affinity_hse06_eV": [4.92, 4.96], "mean_tensile_surface_stress_averaged_over_directions_N_per_m": 0.0, "outer_atoms_move_out_from_slab_middle_A": [{"Ag": -0.72}, {"Se": -0.1}]}, "structure": {"cell": {"a": 13.032, "b": 6.131, "c": 5.966, "beta": 117.44}, "sites": [["Ag", "4c", 0.1118, 0, 0.8065], ["In", "4c", 0.1266, 0.5084, 0.3721], ["Se", "2a", 0, 0.7637, 0], ["Se", "4c", 0.2403, 0.2386, 0.2365], ["S", "2b", 0, 0.292, 0.5]], "relaxed_in": "r²SCAN+rVV10", "starting_structure": "a calculated one, made by putting other elements into a structure from the Materials Project or the Crystallography Open Database and relaxing it with the learned potential PET-OMat", "slab": {"atoms": 32, "thickness_A": 21.2, "surface_cell": {"a": 6.13, "b": 7.18, "gamma": 115.3}}}, "ground_state": {"method": "r²SCAN+rVV10", "program": "dft", "energy_above_hull_meV_per_atom": 2, "magnetic_order": "none"}, "run_times": {"this_property": ["The learned potential PET-OMat, first guess at the structure, which DFT may not use (8 atoms): 10 s on 4 vCPUs (AMD EPYC).", "The learned potential PET-OMat, screening and relaxations of candidate slabs, 3 runs (at most 128 atoms): from 47 s (1 face) to 4.3 min (14 faces) on 16 vCPUs (AMD EPYC), summing to 5.9 min.", "r²SCAN+rVV10 single point, 14 runs (cell with vacuum): from 16 s (24 atoms, 9 k-points) to 40 s (32 atoms, 20 k-points) on 16 vCPUs, summing to 7.4 min.", "r²SCAN+rVV10 single point, 3 runs (8 atoms, 140 k-points): 30 to 32 s each on 4 vCPUs (AMD EPYC), summing to 93 s.", "r²SCAN+rVV10 relaxation in a fixed cell, 7 runs (16 k-points, cell with vacuum): from 41 s (24 atoms, 6 steps) to 73 s (32 atoms, 6 steps) on 16 vCPUs, summing to 6.2 min.", "r²SCAN+rVV10 single point with band energies, 3 runs (32 atoms, 20 k-points, cell with vacuum): from 57 s (bands at 20 k-points) to 75 s (bands at 29 k-points) on 16 vCPUs (AMD EPYC), summing to 3.2 min.", "r²SCAN+rVV10 single point with band energies, 2 runs (8 atoms, bands at 1 k-point): 13 s (75 k-points) and 17 s (5×5×5 k-mesh) on 4 vCPUs (AMD EPYC).", "HSE06 single point (8 atoms, 75 k-points): 28 s on 16 vCPUs (Intel Xeon).", "HSE06 single point, 3 runs (24 atoms, 9 k-points, cell with vacuum): 8.3 to 11 min each on 16 vCPUs (AMD EPYC), summing to 28 min.", "Together these used 14 vCPU-hours.", "These runs were for 4 cuts of its faces together."]}}